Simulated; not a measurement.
{"subject": "A step of wet etching: the Sn–O bond of Sn(OH)₃–OSn(OH)₃, attacked in water by HF₂⁻, with no further water molecules", "context": "The cluster is a free molecule that stands for one site of SnO₂, with no lattice to hold it. A metal starts with at most four neighbours here, fewer than it has in many solids, and so may react far more easily than its film. Its levels include its uptake of water, which is taken to be fast, so they aren't like for like with a nonmetal's. It can take up only the case's own few waters, which it shares with any second metal, so it may still have too few. The etchant is met in buffered and dilute HF. Clusters and etchants are crossed systematically, so this needn't be a workable etch, and one step's rate isn't a film's etch rate.", "cluster_smiles": "[OH][Sn]([OH])([OH])[O:2][Sn:1]([OH])([OH])[OH]", "etchant_smiles": "[F-:3].F", "numbered_atoms": "1 is the centre, 2 leaves it, and 3 or an atom like it attacks. Protons on N, O, S and halogens are free to move, so the names are of the starting forms.", "total_charge": -1, "method": {"search": "A learned potential (OrbMol-v2), with a correction for the solvent that we fitted to DFT, searched at random for the complexes, intermediates and saddles, with protons passing directly or by way of the other molecules. It kept only paths on which the named etchant breaks the named bond, though a water may bind the centre too, and which leave the cluster's other bonds whole. So an attack by another of the molecules, on another bond or on a capping group may be faster. It also left out structures with a further bridge to a metal, which can be much lower. Most of that search ran on a quicker network that we taught to copy the potential, which then refined the lowest. A second search tried more of the waters on each metal, and other ways of sharing them and their protons, at the minima and saddles of the likelier paths, and a third did so again at those that then seemed to decide the barrier. DFT converged those that seemed clearly lower, and ωB97M-V chose among them. B3LYP-D4 binds each of a metal's ligands about 10 kJ/mol more weakly than ωB97M-V. That, and its liking for H₃O⁺, were then allowed for in choosing those forms, the paths and the side wells. All structures are closed shells, so no path by way of radicals, or of the solid's own electrons and holes, was searched.", "structures_and_vibrations": "B3LYP-D4 in PySCF, in a C-PCM continuum of water with SMD's radii (but at least 2 Å for metals), then converged the lowest candidates, followed each saddle downhill to both its ends by relaxations in short steps, and gave the vibrations, by differences of its forces. Its basis is def2-SVP on H to F, and def2-TZVP on heavier atoms without the main groups' f functions, with diffuse functions on N, chalcogens and halogens. Every structure, vibration and energy here is from DFT or beyond. ", "energies": "Final energies are single points by PySCF, in the def2-TZVPD basis with density fitting, in SMD's continuum of water at 25 °C, with SMD18's radii for Br and I and at least 2 Å for each metal. Elements past Kr have def2's scalar-relativistic core potentials, and there is no other relativity, no spin–orbit coupling and no counterpoise correction. The second continuum is C-PCM, with 1.2 times the van der Waals radii (1.32 Å for H, and at least 2.4 Å for metals) and no surface tensions. The values in a vacuum are on the same structures. There most ions with two or more negative charges don't bind their last electrons, which only the basis holds in. CCSD(T) is a composite estimate of its basis limit in a vacuum, with ωB97M-V's solvation energy added: Hartree–Fock in quadruple zeta, MP2's correlation extrapolated from triple and quadruple zeta (both by PySCF), and Psi4's DLPNO-CCSD(T) less its local MP2 in triple zeta, with its normal cut-offs, but for a tight one on pairs and looser ones on triples. The bases are jun-cc-pV(n+d)Z for H, B to F and Al to Cl, cc-pwCVnZ for the d block, and aug-cc-pwCVnZ less its highest diffuse shell for the heavier p block, with core potentials from Cu on. The d block's outer cores and the heavier p block's d shells are correlated, and other cores are frozen. On 14 small reactions of ours, the local approximation was 0.014 eV (0.6% of their mean size) from canonical CCSD(T) on average, and at most 0.04 eV (3%), and bound every complex a little too weakly.", "charges_and_bond_orders": "Charges, Wiberg's bond orders (both in intrinsic atomic orbitals) and frontier levels are ωB97M-V's in SMD. Atoms are numbered by their lines in that point's own structure, and angles are in degrees.", "free_energies": "A free energy adds to each method's energy the zero-point and thermal terms of a rigid rotor and harmonic oscillator, with Grimme's free-rotor entropy for soft modes, at 1 mol/L. Each state is the lowest arrangement that was found for it, with no symmetry number or entropy of conformers, so values are for one bond. Changes of conformer and of hydrogen bonds, the moves of protons away from an intermediate's centre or within the reactants' and products' complexes, and a metal's uptake of water are all taken to be fast.", "barriers_and_rates": "The barrier is the largest rise in free energy along the path, from the separate reactants, their complex, or any intermediate that is reached before that rise's top. B3LYP-D4, with estimated thermal terms, judges which minima off the path are so reached. But where such a minimum seemed deep enough to raise the barrier, and its way in lay within about 30 kJ/mol of that top, ωB97M-V at 25 °C settles it for all methods. Every method's barrier is along the path that is lowest by ωB97M-V, which needn't be its own lowest. Rates are Eyring's, with no tunnelling or recrossing. The continuum is that of pure water at 25 °C at every temperature, which is a rough stand-in for a hot or concentrated bath, and its own entropy is counted in the energy. Bringing molecules together costs a gas's entropy here, so a barrier from the separate reactants probably grows too fast with temperature, by roughly 15 kJ/mol in 100 K, and these rates give no reliable activation energy."}, "known_errors": "These calculations missed their check against measurements, in every method. On 31 measured rates of molecules in water, ωB97M-V's barriers are 13 kJ/mol (17%) off on average, which is over a hundredfold in rate. It orders 49 of 53 clearly different pairs of molecules' rates rightly, but its differences are about as far off as the measured ones are large. Against 19 etch rates of Si, Ge and their compounds, each taken as one site's barrier, it's 27 kJ/mol (30%) off, and orders only 16 of 21 clear pairs rightly, so it doesn't predict selectivities. Its 22 activation energies are 30 kJ/mol (51%) too low on average. No molecule tested an oxidation, fluoride's attack on Si, or any bond of Si or Ge but Si–O, and nothing tested HfO₂, ZrO₂, a low-k film or any III–V compound but AlN. For metals, ωB97M-V's barriers are 15 kJ/mol (29%) too low on average for eight exchanges on dissolved Al and Ga. Against nine etch rates of metals' oxides they are 44 (54%) too low, and order only 8 of 14 clear pairs rightly. The continuum alone hydrates a small ion too weakly, so with few waters the separate reactants lie too high, by tens of kJ/mol where there are none, and the levels above them are too low. The barrier can still be much higher, with so little water to carry a proton or hydrate the group that leaves. In our own tests, three new searches in place of the one, with an earlier and less thorough way of following them up, moved 102 barriers by 4 kJ/mol (6%) on average, 13 of them by over 10, and by at most 26. Converging and vibrating the structures again in a triple-zeta basis on every atom moved 21 smaller cases' barriers by 1.2 kJ/mol (1.4%) on average, and by at most 4. The forces leave out the grid's response. Adding it, on a finer grid, moved 34 structures' free energies by 0.3 kJ/mol on average (0.4% of a typical barrier), and by at most 3.", "separate_reactants": {"about": "The zero of every level is the cluster alone at 1 mol/L, and the etchant together with its waters at 1 mol/L, each in the continuum. Its metal has taken up no more water there, so the other levels include any that it then binds.", "cluster": {"centre": "Sn6", "centre's_charge": 2.04, "centre's_neighbours": [{"atoms": "Sn6–O5", "group": "O(Sn), which leaves", "length_ang": 1.967, "bond_order": 0.71, "charge": -1.03, "hydrogen_bonds_accepted": 0}, {"atoms": "Sn6–O7", "group": "OH", "length_ang": 1.975, "bond_order": 0.72, "charge": -0.91, "hydrogen_bonds_accepted": 0, "angle_from_the_leaving_atom": 105}, {"atoms": "Sn6–O8", "group": "OH", "length_ang": 1.995, "bond_order": 0.66, "charge": -0.9, "hydrogen_bonds_accepted": 1, "angle_from_the_leaving_atom": 103}, {"atoms": "Sn6–O9", "group": "OH", "length_ang": 1.979, "bond_order": 0.71, "charge": -0.91, "hydrogen_bonds_accepted": 0, "angle_from_the_leaving_atom": 114}], "highest_filled_eV": -11.376, "lowest_empty_eV": -0.592}, "etchant_with_its_waters": {"molecules": "HF₂⁻", "highest_filled_eV": -11.583}}, "mechanism": "binding first: the metal takes a new group, beside its waters or in place of one, and the bond breaks afterwards", "lowest_path_found": [{"point": "the reactants' complex", "molecules": "Sn₂H₆O₇ + HF₂⁻", "free_energy_at_25_C_kJ_per_mol": {"ωB97M-V": -16.4, "PBE0-D3(BJ)": -15.6, "r²SCAN-D4": -25.4, "LC-ωPBE-D3(BJ)": -8.5, "ωB97M-V in C-PCM": -16.8}, "energy_without_thermal_terms_by_ωB97M-V_kJ_per_mol": -66.1, "centre": "Sn6", "centre's_charge": 2.0, "centre's_neighbours": [{"atoms": "Sn6–O5", "group": "O(Sn), which leaves", "length_ang": 1.981, "bond_order": 0.67, "charge": -1.03, "hydrogen_bonds_accepted": 0}, {"atoms": "Sn6–O7", "group": "OH", "length_ang": 1.98, "bond_order": 0.7, "charge": -0.94, "hydrogen_bonds_accepted": 0, "angle_from_the_leaving_atom": 110}, {"atoms": "Sn6–O8", "group": "OH", "length_ang": 1.971, "bond_order": 0.73, "charge": -0.91, "hydrogen_bonds_accepted": 0, "angle_from_the_leaving_atom": 110}, {"atoms": "Sn6–O9", "group": "OH", "length_ang": 1.985, "bond_order": 0.69, "charge": -0.94, "hydrogen_bonds_accepted": 0, "angle_from_the_leaving_atom": 109}]}, {"point": "saddle 1", "what": "Between the two ends of its descents, Sn6–F11 forms and H18 moves from F11 to F10.", "unstable_mode_per_cm": "73i", "that_mode_mostly_changes": ["Sn6–F11"], "free_energy_at_25_C_kJ_per_mol": {"ωB97M-V": -9.4, "PBE0-D3(BJ)": -6.2, "r²SCAN-D4": -17.5, "LC-ωPBE-D3(BJ)": -1.7, "ωB97M-V in C-PCM": -14.6}, "energy_without_thermal_terms_by_ωB97M-V_kJ_per_mol": -57.8, "centre": "Sn6", "centre's_charge": 1.99, "centre's_neighbours": [{"atoms": "Sn6–O5", "group": "O(Sn), which leaves", "length_ang": 1.979, "bond_order": 0.67, "charge": -1.03, "hydrogen_bonds_accepted": 0}, {"atoms": "Sn6–O7", "group": "OH", "length_ang": 1.982, "bond_order": 0.7, "charge": -0.94, "hydrogen_bonds_accepted": 0, "angle_from_the_leaving_atom": 109}, {"atoms": "Sn6–O8", "group": "OH", "length_ang": 1.977, "bond_order": 0.71, "charge": -0.92, "hydrogen_bonds_accepted": 0, "angle_from_the_leaving_atom": 112}, {"atoms": "Sn6–O9", "group": "OH", "length_ang": 1.982, "bond_order": 0.7, "charge": -0.92, "hydrogen_bonds_accepted": 0, "angle_from_the_leaving_atom": 110}, {"atoms": "Sn6–F11", "group": "FH", "length_ang": 3.014, "bond_order": 0.05, "charge": -0.6, "hydrogen_bonds_accepted": 1, "angle_from_the_leaving_atom": 80}], "other_changing_bonds": [{"atoms": "F10–H18", "length_ang": 1.237, "bond_order": 0.33}, {"atoms": "F11–H18", "length_ang": 1.066, "bond_order": 0.48}], "other_imaginary_modes_counted_as_real_per_cm": ["35i"]}, {"point": "intermediate 1", "what": "an intermediate with the bond whole, and a new group other than water on the metal", "molecules": "Sn₂H₆O₇F⁻ + HF", "free_energy_at_25_C_kJ_per_mol": {"ωB97M-V": -60.5, "PBE0-D3(BJ)": -52.8, "r²SCAN-D4": -69.4, "LC-ωPBE-D3(BJ)": -54.5, "ωB97M-V in C-PCM": -69.3}, "energy_without_thermal_terms_by_ωB97M-V_kJ_per_mol": -108.1, "centre": "Sn6", "centre's_charge": 2.02, "centre's_neighbours": [{"atoms": "Sn6–O5", "group": "O(Sn), which leaves", "length_ang": 1.993, "bond_order": 0.63, "charge": -1.04, "hydrogen_bonds_accepted": 0}, {"atoms": "Sn6–O7", "group": "OH", "length_ang": 1.996, "bond_order": 0.66, "charge": -0.94, "hydrogen_bonds_accepted": 0, "angle_from_the_leaving_atom": 118}, {"atoms": "Sn6–O8", "group": "OH", "length_ang": 1.998, "bond_order": 0.66, "charge": -0.94, "hydrogen_bonds_accepted": 0, "angle_from_the_leaving_atom": 117}, {"atoms": "Sn6–O9", "group": "OH", "length_ang": 2.105, "bond_order": 0.44, "charge": -0.82, "hydrogen_bonds_accepted": 1, "angle_from_the_leaving_atom": 95}, {"atoms": "Sn6–F11", "group": "F", "length_ang": 2.03, "bond_order": 0.45, "charge": -0.69, "hydrogen_bonds_accepted": 0, "angle_from_the_leaving_atom": 90}]}, {"point": "saddle 2", "what": "Between the two ends of its descents, Sn6–F10 forms.", "unstable_mode_per_cm": "68i", "that_mode_mostly_changes": ["Sn6–F10"], "free_energy_at_25_C_kJ_per_mol": {"ωB97M-V": -26.2, "PBE0-D3(BJ)": -16.7, "r²SCAN-D4": -35.7, "LC-ωPBE-D3(BJ)": -18.2, "ωB97M-V in C-PCM": -35.9}, "energy_without_thermal_terms_by_ωB97M-V_kJ_per_mol": -81.7, "centre": "Sn6", "centre's_charge": 2.04, "centre's_neighbours": [{"atoms": "Sn6–O5", "group": "O(Sn), which leaves", "length_ang": 1.945, "bond_order": 0.76, "charge": -1.03, "hydrogen_bonds_accepted": 0}, {"atoms": "Sn6–O8", "group": "OH", "length_ang": 1.965, "bond_order": 0.75, "charge": -0.93, "hydrogen_bonds_accepted": 0, "angle_from_the_leaving_atom": 121}, {"atoms": "Sn6–O9", "group": "OH", "length_ang": 1.978, "bond_order": 0.71, "charge": -0.92, "hydrogen_bonds_accepted": 0, "angle_from_the_leaving_atom": 110}, {"atoms": "Sn6–F10", "group": "F", "length_ang": 3.065, "bond_order": 0.05, "charge": -0.7, "hydrogen_bonds_accepted": 2, "angle_from_the_leaving_atom": 87}, {"atoms": "Sn6–F11", "group": "F", "length_ang": 1.974, "bond_order": 0.52, "charge": -0.65, "hydrogen_bonds_accepted": 0, "angle_from_the_leaving_atom": 107}]}, {"point": "intermediate 2", "what": "an intermediate with the bond whole, and a new group other than water on the metal", "molecules": "Sn₂H₇O₇F₂⁻", "free_energy_at_25_C_kJ_per_mol": {"ωB97M-V": -96.7, "PBE0-D3(BJ)": -78.1, "r²SCAN-D4": -101.9, "LC-ωPBE-D3(BJ)": -85.2, "ωB97M-V in C-PCM": -107.3}, "energy_without_thermal_terms_by_ωB97M-V_kJ_per_mol": -156.9, "centre": "Sn6", "centre's_charge": 2.03, "centre's_neighbours": [{"atoms": "Sn6–O5", "group": "O(Sn), which leaves", "length_ang": 1.976, "bond_order": 0.67, "charge": -1.05, "hydrogen_bonds_accepted": 0}, {"atoms": "Sn6–O8", "group": "OH", "length_ang": 1.995, "bond_order": 0.67, "charge": -0.94, "hydrogen_bonds_accepted": 0, "angle_from_the_leaving_atom": 117}, {"atoms": "Sn6–O9", "group": "OH", "length_ang": 1.996, "bond_order": 0.66, "charge": -0.94, "hydrogen_bonds_accepted": 0, "angle_from_the_leaving_atom": 120}, {"atoms": "Sn6–F10", "group": "F", "length_ang": 2.023, "bond_order": 0.45, "charge": -0.69, "hydrogen_bonds_accepted": 0, "angle_from_the_leaving_atom": 93}, {"atoms": "Sn6–F11", "group": "F", "length_ang": 2.076, "bond_order": 0.38, "charge": -0.65, "hydrogen_bonds_accepted": 1, "angle_from_the_leaving_atom": 92}]}, {"point": "saddle 3", "what": "Between the two ends of its descents, H15 moves from O1 to O5.", "unstable_mode_per_cm": "1259i", "that_mode_mostly_changes": ["O1–H15", "O5–H15"], "free_energy_at_25_C_kJ_per_mol": {"ωB97M-V": -44.0, "PBE0-D3(BJ)": -33.5, "r²SCAN-D4": -60.0, "LC-ωPBE-D3(BJ)": -36.0, "ωB97M-V in C-PCM": -57.4}, "energy_without_thermal_terms_by_ωB97M-V_kJ_per_mol": -92.8, "centre": "Sn6", "centre's_charge": 2.06, "centre's_neighbours": [{"atoms": "Sn6–O5", "group": "OH(Sn), which leaves", "length_ang": 2.006, "bond_order": 0.58, "charge": -0.94, "hydrogen_bonds_accepted": 0}, {"atoms": "Sn6–O7", "group": "OH", "length_ang": 1.991, "bond_order": 0.68, "charge": -0.93, "hydrogen_bonds_accepted": 0, "angle_from_the_leaving_atom": 117}, {"atoms": "Sn6–O9", "group": "OH", "length_ang": 1.992, "bond_order": 0.67, "charge": -0.94, "hydrogen_bonds_accepted": 0, "angle_from_the_leaving_atom": 118}, {"atoms": "Sn6–F10", "group": "F", "length_ang": 2.042, "bond_order": 0.42, "charge": -0.66, "hydrogen_bonds_accepted": 1, "angle_from_the_leaving_atom": 89}, {"atoms": "Sn6–F11", "group": "F", "length_ang": 2.017, "bond_order": 0.46, "charge": -0.69, "hydrogen_bonds_accepted": 0, "angle_from_the_leaving_atom": 90}], "other_changing_bonds": [{"atoms": "O1–H15", "length_ang": 1.258, "bond_order": 0.39}, {"atoms": "O5–H15", "length_ang": 1.193, "bond_order": 0.44}], "other_imaginary_modes_counted_as_real_per_cm": ["5i"]}, {"point": "intermediate 3", "what": "an intermediate with the bond whole, and a new group other than water on the metal", "molecules": "Sn₂H₇O₇F₂⁻", "free_energy_at_25_C_kJ_per_mol": {"ωB97M-V": -96.9, "PBE0-D3(BJ)": -79.1, "r²SCAN-D4": -103.4, "LC-ωPBE-D3(BJ)": -84.7, "ωB97M-V in C-PCM": -104.3}, "energy_without_thermal_terms_by_ωB97M-V_kJ_per_mol": -163.2, "centre": "Sn6", "centre's_charge": 2.06, "centre's_neighbours": [{"atoms": "Sn6–O5", "group": "OH(Sn), which leaves", "length_ang": 2.127, "bond_order": 0.43, "charge": -0.86, "hydrogen_bonds_accepted": 0}, {"atoms": "Sn6–O8", "group": "OH", "length_ang": 1.986, "bond_order": 0.69, "charge": -0.92, "hydrogen_bonds_accepted": 0, "angle_from_the_leaving_atom": 93}, {"atoms": "Sn6–O9", "group": "OH", "length_ang": 1.977, "bond_order": 0.71, "charge": -0.94, "hydrogen_bonds_accepted": 0, "angle_from_the_leaving_atom": 94}, {"atoms": "Sn6–F10", "group": "F", "length_ang": 2.002, "bond_order": 0.48, "charge": -0.68, "hydrogen_bonds_accepted": 0, "angle_from_the_leaving_atom": 172}, {"atoms": "Sn6–F11", "group": "F", "length_ang": 1.992, "bond_order": 0.48, "charge": -0.64, "hydrogen_bonds_accepted": 1, "angle_from_the_leaving_atom": 84}]}, {"point": "saddle 4", "what": "Between the two ends of its descents, Sn6–O5 breaks.", "unstable_mode_per_cm": "68i", "that_mode_mostly_changes": ["O5–Sn6"], "free_energy_at_25_C_kJ_per_mol": {"ωB97M-V": -54.3, "PBE0-D3(BJ)": -42.2, "r²SCAN-D4": -61.3, "LC-ωPBE-D3(BJ)": -43.9, "ωB97M-V in C-PCM": -66.4}, "energy_without_thermal_terms_by_ωB97M-V_kJ_per_mol": -112.1, "centre": "Sn6", "centre's_charge": 2.04, "centre's_neighbours": [{"atoms": "Sn6–O5", "group": "OH(Sn), which leaves", "length_ang": 3.414, "bond_order": 0.04, "charge": -0.92, "hydrogen_bonds_accepted": 0}, {"atoms": "Sn6–O7", "group": "OH", "length_ang": 2.012, "bond_order": 0.62, "charge": -0.9, "hydrogen_bonds_accepted": 1, "angle_from_the_leaving_atom": 72}, {"atoms": "Sn6–O8", "group": "OH", "length_ang": 2.002, "bond_order": 0.65, "charge": -0.94, "hydrogen_bonds_accepted": 0, "angle_from_the_leaving_atom": 71}, {"atoms": "Sn6–O9", "group": "OH", "length_ang": 2.037, "bond_order": 0.57, "charge": -0.91, "hydrogen_bonds_accepted": 1, "angle_from_the_leaving_atom": 86}, {"atoms": "Sn6–F10", "group": "F", "length_ang": 1.987, "bond_order": 0.5, "charge": -0.67, "hydrogen_bonds_accepted": 0, "angle_from_the_leaving_atom": 179}, {"atoms": "Sn6–F11", "group": "F", "length_ang": 2.03, "bond_order": 0.45, "charge": -0.69, "hydrogen_bonds_accepted": 0, "angle_from_the_leaving_atom": 88}]}, {"point": "the products' complex", "molecules": "SnH₃O₃F₂⁻ + SnH₄O₄", "free_energy_at_25_C_kJ_per_mol": {"ωB97M-V": -76.4, "PBE0-D3(BJ)": -66.4, "r²SCAN-D4": -82.7, "LC-ωPBE-D3(BJ)": -66.6, "ωB97M-V in C-PCM": -83.5}, "energy_without_thermal_terms_by_ωB97M-V_kJ_per_mol": -137.6, "centre": "Sn6", "centre's_charge": 2.05, "centre's_neighbours": [{"atoms": "Sn6–O5", "group": "OH(Sn), which leaves", "length_ang": 4.066, "bond_order": 0, "charge": -0.95, "hydrogen_bonds_accepted": 0}, {"atoms": "Sn6–O7", "group": "OH", "length_ang": 1.991, "bond_order": 0.68, "charge": -0.93, "hydrogen_bonds_accepted": 0}, {"atoms": "Sn6–O8", "group": "OH", "length_ang": 2.004, "bond_order": 0.63, "charge": -0.89, "hydrogen_bonds_accepted": 1}, {"atoms": "Sn6–O9", "group": "OH", "length_ang": 2.004, "bond_order": 0.63, "charge": -0.89, "hydrogen_bonds_accepted": 1}, {"atoms": "Sn6–F10", "group": "F", "length_ang": 2.028, "bond_order": 0.45, "charge": -0.69, "hydrogen_bonds_accepted": 0}, {"atoms": "Sn6–F11", "group": "F", "length_ang": 2.033, "bond_order": 0.42, "charge": -0.66, "hydrogen_bonds_accepted": 1}]}], "barrier": {"at_25_C_kJ_per_mol": {"ωB97M-V": 52.7, "PBE0-D3(BJ)": 44.6, "r²SCAN-D4": 42.1, "LC-ωPBE-D3(BJ)": 49.2, "ωB97M-V in C-PCM": 49.9}, "range_over_the_methods_kJ_per_mol": 10.6, "that_range_as_percent_of_ωB97M-V's_barrier": 20, "by_ωB97M-V_it_runs": "from intermediate 2 to saddle 3", "its_parts_by_ωB97M-V_kJ_per_mol": {"energy_in_a_vacuum": 52.1, "the_continuum": 12.0, "zero_point_energy": -11.4, "thermal_enthalpy": -2.0, "minus_T_times_entropy": 2.0}, "the_same_rise_by_the_structures'_B3LYP-D4_kJ_per_mol": 50.6}, "rates": [{"celsius": 25, "barrier_by_ωB97M-V_kJ_per_mol": 52.7, "log10_of_the_rate_per_second_with_1_mol_per_L_of_etchant": {"ωB97M-V": 3.6, "PBE0-D3(BJ)": 5.0, "r²SCAN-D4": 5.4, "LC-ωPBE-D3(BJ)": 4.2, "ωB97M-V in C-PCM": 4.1}}, {"celsius": 80, "barrier_by_ωB97M-V_kJ_per_mol": 53.1, "log10_of_the_rate_per_second_with_1_mol_per_L_of_etchant": {"ωB97M-V": 5.0, "PBE0-D3(BJ)": 6.2, "r²SCAN-D4": 6.6, "LC-ωPBE-D3(BJ)": 5.5, "ωB97M-V in C-PCM": 5.4}}], "net_reaction": {"about": "That bond's reaction with the neutral reagent, between separate molecules in the continuum with no explicit water, each at 1 mol/L but for water, which is pure. Against eight measured equilibria, ωB97M-V's net reactions are 28 kJ/mol (109%) too favourable for the four in which HF replaces a borate's OH, and 6 (47%) off on average for the rest. Against the NBS tables (Wagman et al., J. Phys. Chem. Ref. Data 11, Suppl. 2, 1982), ωB97M-V in SMD hydrates a lone HF 14 kJ/mol (43%) too weakly, and a water 4 kJ/mol (16%) too strongly, which by itself makes the side with HF too high.", "smiles": "F + [OH][Sn]([OH])([OH])[O][Sn]([OH])([OH])[OH] >> [OH][Sn]([OH])([OH])[F] + [OH][Sn]([OH])([OH])[OH]", "free_energy_at_25_C_kJ_per_mol": {"ωB97M-V": -36.4, "PBE0-D3(BJ)": -34.4, "r²SCAN-D4": -37.4, "LC-ωPBE-D3(BJ)": -36.9, "CCSD(T)": -28.8, "ωB97M-V in C-PCM": -29.8}, "energy_without_thermal_terms_by_ωB97M-V_kJ_per_mol": -13.9}, "other_saddles_or_held_points": {"about": "These are the structures' own B3LYP-D4 energies, with no thermal terms, above the reactants' complex. None is on the paths above.", "list": [{"between": ["intermediate 1", "an intermediate with the bond whole, and a new group other than water on the metal"], "is_a_saddle": true, "energy_kJ_per_mol": -13.3, "changing_bonds_ang": ["F–H 2.29"]}, {"between": ["the products' complex", "intermediate 1"], "is_a_saddle": true, "energy_kJ_per_mol": 12.0, "changing_bonds_ang": ["O–Sn 3.12"]}, {"between": ["the products' complex", "an intermediate with the bond whole, and a new group other than water on the metal"], "is_a_saddle": true, "energy_kJ_per_mol": 17.9, "changing_bonds_ang": ["O–Sn 3.32"]}]}, "starts_in_the_search": 10157, "series": ["M(OH)₃–OM(OH)₃, in which what changes is the element M", "Sn(OH)₃ bound to a metal through O, in which what changes is the group that leaves", "Sn(OH)₃–OSn(OH)₃ with each etchant"], "structures_ang": {"the separate cluster": ["O -0.421 2.334 -2.634", "Sn 0.180 0.632 -1.827", "O -1.184 -0.805 -1.900", "O 1.748 0.266 -2.974", "O 0.705 0.895 0.064", "Sn 0.072 -0.106 1.635", "O -0.636 1.274 2.857", "O -1.339 -1.302 0.886", "O 1.493 -1.067 2.622", "H -1.204 2.687 -2.177", "H -1.347 -1.128 -0.982", "H 2.152 -0.593 -2.761", "H -0.697 0.946 3.771", "H -1.331 -2.187 1.290", "H 1.810 -1.846 2.132"], "the reactants' complex": ["O 1.212 -2.326 0.030", "Sn 0.868 -0.992 -1.393", "O -0.996 -1.131 -2.062", "O 2.168 -1.419 -2.810", "O 1.188 0.838 -0.708", "Sn 0.264 1.721 0.806", "O 0.541 0.688 2.472", "O 1.083 3.481 1.149", "O -1.667 1.895 0.384", "F -0.840 -1.624 1.785", "F -2.390 -0.784 0.319", "H 0.537 -2.197 0.735", "H -1.606 -1.019 -1.297", "H 2.153 -0.760 -3.526", "H 0.088 -0.180 2.367", "H 1.076 4.040 0.353", "H -2.050 0.989 0.328", "H -1.630 -1.220 1.067"], "saddle 1": ["O 0.886 -1.307 3.438", "Sn 0.613 -1.161 1.486", "O 2.348 -1.022 0.553", "O -0.305 -2.887 1.142", "O -0.578 0.370 1.106", "Sn -1.450 0.821 -0.613", "O -0.614 -0.256 -2.051", "O -1.625 2.773 -0.873", "O -3.372 0.341 -0.552", "F 2.027 0.334 -1.726", "F 1.156 2.305 -0.918", "H 1.366 -0.542 3.798", "H 2.251 -0.535 -0.307", "H -0.459 -3.019 0.191", "H 0.368 -0.153 -2.023", "H -0.722 3.127 -0.976", "H -3.498 -0.606 -0.373", "H 1.606 1.418 -1.304"], "intermediate 1": ["O -2.663 0.601 0.728", "Sn -1.635 0.409 -0.949", "O -1.808 -1.501 -1.488", "O -2.432 1.631 -2.292", "O 0.231 1.005 -0.866", "Sn 1.742 0.268 0.204", "O 2.031 1.001 2.038", "O 2.804 -1.208 -0.624", "O 0.590 -1.209 1.163", "F -1.160 -0.622 2.622", "F 2.974 1.667 -0.601", "H -2.181 0.170 1.475", "H -1.196 -1.719 -2.211", "H -3.346 1.378 -2.506", "H 2.598 1.788 1.999", "H 3.495 -0.841 -1.199", "H 0.286 -1.914 0.568", "H -0.331 -0.902 1.939"], "saddle 2": ["O 1.586 -2.548 0.409", "Sn 0.748 -1.092 -0.733", "O -0.924 -2.133 -1.084", "O 2.245 -0.913 -2.053", "O 0.792 0.183 0.808", "Sn -0.587 1.135 1.794", "O -0.147 0.475 -1.982", "O -1.224 2.901 1.215", "O -0.001 1.448 3.657", "F -1.953 1.622 -0.906", "F -2.137 -0.078 1.940", "H 1.694 -3.368 -0.098", "H -1.505 -1.666 -1.707", "H 2.977 -1.496 -1.796", "H -0.958 1.008 -1.517", "H -1.597 2.701 0.315", "H 0.489 0.687 4.013", "H 0.502 1.135 -2.276"], "intermediate 2": ["O -0.610 0.272 2.417", "Sn 0.395 -1.014 1.255", "O 2.067 -1.874 1.918", "O -0.635 -2.710 1.656", "O 0.066 -0.918 -0.694", "Sn -0.688 0.510 -1.834", "O 1.746 0.813 0.941", "O 0.127 0.753 -3.638", "O -2.130 1.691 -1.120", "F -2.117 -0.711 -2.582", "F 0.721 1.884 -1.170", "H -1.345 -0.189 2.854", "H 2.825 -1.276 1.816", "H -1.526 -2.670 1.275", "H 1.773 1.418 1.701", "H -0.359 0.224 -4.292", "H -1.738 2.451 -0.660", "H 1.427 1.346 0.159"], "saddle 3": ["O -1.333 -1.651 -1.157", "Sn -0.508 -1.402 0.871", "O 1.047 -2.585 0.471", "O 0.197 -0.522 2.523", "O -0.597 0.349 -0.270", "Sn 0.717 1.820 -0.635", "O 0.148 3.684 -0.227", "O -2.093 -2.202 1.775", "O 2.523 1.331 -1.319", "F 1.358 1.679 1.299", "F 0.057 1.939 -2.537", "H -2.295 -1.790 -1.183", "H 0.917 -3.055 -0.369", "H 0.674 0.291 2.254", "H -1.053 -0.429 -1.052", "H -2.631 -2.713 1.148", "H 3.129 1.169 -0.578", "H -0.257 4.087 -1.013"], "intermediate 3": ["O -1.237 -0.387 -1.991", "Sn 0.527 -0.931 -1.236", "O 0.904 -2.792 -0.598", "O 1.843 0.525 -0.750", "O -0.288 -0.485 0.760", "Sn -1.069 1.374 1.436", "O 1.225 -1.293 -3.107", "O -1.314 0.704 3.291", "O 0.445 2.417 0.709", "F -2.033 3.048 1.960", "F -2.519 1.013 0.118", "H -1.802 0.041 -1.318", "H 0.562 -2.954 0.296", "H 2.384 0.772 -1.518", "H 0.246 -0.910 1.453", "H -0.984 -0.204 3.388", "H 1.031 1.814 0.185", "H 2.079 -1.753 -3.080"], "saddle 4": ["O 2.922 1.799 2.236", "Sn 1.673 0.751 1.118", "O 0.637 -0.311 2.415", "O 2.643 -0.371 -0.201", "O 0.309 1.829 0.138", "Sn -1.568 -0.804 -0.956", "O 0.335 -1.128 -1.525", "O -2.772 0.519 -0.059", "O -1.109 -1.674 0.828", "F -2.670 -2.317 -1.623", "F -1.832 0.188 -2.708", "H 3.464 2.408 1.704", "H -0.028 -0.842 1.894", "H -1.910 -1.777 1.367", "H 1.927 -0.758 -0.765", "H -3.121 1.149 -0.711", "H 0.642 2.112 -0.731", "H 0.458 -0.773 -2.420"], "the products' complex": ["O 3.860 0.826 1.698", "Sn 2.152 0.448 0.781", "O 2.263 1.015 -1.121", "O 0.862 1.568 1.779", "O 1.722 -1.484 0.898", "Sn -1.784 -0.267 -0.762", "O -2.981 -0.093 -2.344", "O -0.593 -1.862 -0.537", "O -1.568 1.250 0.529", "F -3.245 -1.115 0.362", "F -0.315 0.574 -1.886", "H 4.581 0.248 1.395", "H 1.371 0.890 -1.522", "H -2.245 1.199 1.223", "H -3.863 -0.440 -2.135", "H -1.076 -2.581 -0.096", "H 0.891 -1.657 0.381", "H -0.032 1.482 1.356"]}, "run_times": ["search by a learned potential (OrbMol-v2) plus a model of solvation, 6 runs (3 to 18 atoms): 32 to 2,098 s each on 16 vCPUs (AMD EPYC, Intel Xeon).", "convergence of saddles, with the descents to their ends, by B3LYP-D4 in C-PCM water, in PySCF, 8 runs (18 atoms): 269 to 844 s each on 8 vCPUs (AMD EPYC, Intel Xeon).", "relaxation of the lowest candidates by B3LYP-D4 in C-PCM water, in PySCF, 6 runs (15 to 18 atoms): 164 to 426 s each on 8 vCPUs (AMD EPYC).", "vibrations by B3LYP-D4 in C-PCM water, in PySCF, 10 runs (15 to 18 atoms): 254 to 583 s each on 16 vCPUs (AMD EPYC, Intel Xeon).", "def2-TZVPD single points in PySCF, in four functionals in SMD water, and in ωB97M-V also in C-PCM and a vacuum, 16 runs (2 to 18 atoms): 11 to 878 s each on 4 vCPUs (AMD EPYC, Intel Xeon).", "search by a learned potential (OrbMol-v2) plus a model of solvation, 4 runs (2 to 9 atoms): 11 to 213 s each on 4 vCPUs (AMD EPYC).", "relaxation of the lowest candidates by B3LYP-D4 in C-PCM water, in PySCF, 5 runs (2 to 9 atoms): 12 to 130 s each on 4 vCPUs (AMD EPYC).", "vibrations by B3LYP-D4 in C-PCM water, in PySCF, 4 runs (2 to 9 atoms): 6 to 149 s each on 4 vCPUs (AMD EPYC, Intel Xeon)."]}